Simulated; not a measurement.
{"series": "Ions by the loss of F from TiMeFₙ, in the gas", "what_changes": "the number of F ligands, n", "about": "These values are gathered from the members' own records, and the series may have further members that aren't given here. A pair of members is compared in the methods that have both. The methods disagree on it if two put it in opposite orders, each by more than any stated margin, and it's otherwise too close to tell if one is within that margin. Signs are counted likewise. A percentage is null where the mean size is within the margin. Agreement between methods doesn't show that they're right.", "quantities": [{"quantity": "the threshold at 0 K of dissociative attachment, with the electron on what is lost, in eV", "methods_and_checks": ["A threshold is the least energy that an electron has to bring for the parts at rest, with no barrier or resonance calculated, and a negative one means that the step gives out energy. Single points in PySCF, in a triple-zeta basis with diffuse functions (quadruple zeta for CCSD(T)), on ωB97X-D3(BJ) structures, with a shared spin–orbit shift and, unless the value is vertical, zero-point energy. A member may never have been made. Each ion has the lowest form that any start reached. Other isomers weren't searched for, and may lie lower. Thresholds of attachment aren't checked against measurements."], "members": [{"member": "e⁻ + TiMeF → TiMe + F⁻", "ωB97M-V": 3.06, "PBE0-D3(BJ)": 3.01, "r²SCAN-D4": 3.11, "B2GP-PLYP-D3(BJ)": 3.06, "CCSD(T)": 3.21}, {"member": "e⁻ + TiMeF2 → TiMeF + F⁻", "ωB97M-V": 3.07, "PBE0-D3(BJ)": 3.09, "r²SCAN-D4": 3.24, "B2GP-PLYP-D3(BJ)": 3.1, "CCSD(T)": 3.26}, {"member": "e⁻ + TiMeF3 → TiMeF2 + F⁻", "ωB97M-V": 2.56, "PBE0-D3(BJ)": 2.68, "r²SCAN-D4": 3.0, "B2GP-PLYP-D3(BJ)": 2.67, "CCSD(T)": 2.77}], "agreement": {"margin": 0.05, "all methods": {"on_each_member's_sign": {"agree": 3, "disagree": 0}, "on_each_pair's_order": {"agree": 2, "disagree": 0, "too_close_to_tell": 1}}, "PBE0-D3(BJ) against ωB97M-V": {"on_each_member's_sign": {"agree": 3, "disagree": 0}, "on_each_pair's_order": {"agree": 2, "disagree": 0, "too_close_to_tell": 1}, "mean_difference": 0.03, "mean_absolute_difference_as_percent_of_the_mean_size": 2.2, "mean_absolute_difference_in_changes_between_members_as_percent_of_their_mean_size": 33.3}, "r²SCAN-D4 against ωB97M-V": {"on_each_member's_sign": {"agree": 3, "disagree": 0}, "on_each_pair's_order": {"agree": 2, "disagree": 0, "too_close_to_tell": 1}, "mean_difference": 0.22, "mean_absolute_difference_as_percent_of_the_mean_size": 7.6, "mean_absolute_difference_in_changes_between_members_as_percent_of_their_mean_size": 76.5}, "B2GP-PLYP-D3(BJ) against ωB97M-V": {"on_each_member's_sign": {"agree": 3, "disagree": 0}, "on_each_pair's_order": {"agree": 2, "disagree": 0, "too_close_to_tell": 1}, "mean_difference": 0.0467, "mean_absolute_difference_as_percent_of_the_mean_size": 1.6, "mean_absolute_difference_in_changes_between_members_as_percent_of_their_mean_size": 21.6}, "CCSD(T) against ωB97M-V": {"on_each_member's_sign": {"agree": 3, "disagree": 0}, "on_each_pair's_order": {"agree": 2, "disagree": 0, "too_close_to_tell": 1}, "mean_difference": 0.183, "mean_absolute_difference_as_percent_of_the_mean_size": 6.3, "mean_absolute_difference_in_changes_between_members_as_percent_of_their_mean_size": 11.8}}}, {"quantity": "the threshold at 0 K of dissociative ionisation, in eV", "methods_and_checks": ["A threshold is the least energy that an electron has to bring for the parts at rest, with no barrier or resonance calculated, and a negative one means that the step gives out energy. Single points in PySCF, in a triple-zeta basis with diffuse functions (quadruple zeta for CCSD(T)), on ωB97X-D3(BJ) structures, with a shared spin–orbit shift and, unless the value is vertical, zero-point energy. A member may never have been made. Each ion has the lowest form that any start reached. Other isomers weren't searched for, and may lie lower. The check that follows covers only the members that are marked as within it. On 16 measured thresholds of dissociative ionisation (of halomethanes, three hydrides and three carbonyls), ωB97M-V is off by a mean of 0.25 eV (2.1%), which passes the limit of 3% that was set beforehand, as do its trends."], "members": [{"member": "e⁻ + TiMeF → TiMe⁺ + F + 2 e⁻", "ωB97M-V": 12.65, "PBE0-D3(BJ)": 12.67, "r²SCAN-D4": 12.99, "B2GP-PLYP-D3(BJ)": 12.73, "CCSD(T)": 12.94}, {"member": "e⁻ + TiMeF2 → TiMeF⁺ + F + 2 e⁻", "ωB97M-V": 13.59, "PBE0-D3(BJ)": 13.52, "r²SCAN-D4": 13.73, "B2GP-PLYP-D3(BJ)": 13.69, "CCSD(T)": 13.86}, {"member": "e⁻ + TiMeF3 → TiMeF2⁺ + F + 2 e⁻", "ωB97M-V": 14.33, "PBE0-D3(BJ)": 14.23, "r²SCAN-D4": 14.35, "B2GP-PLYP-D3(BJ)": 14.39, "CCSD(T)": 14.47}], "agreement": {"margin": 0.05, "all methods": {"on_each_member's_sign": {"agree": 3, "disagree": 0}, "on_each_pair's_order": {"agree": 3, "disagree": 0}}, "PBE0-D3(BJ) against ωB97M-V": {"on_each_member's_sign": {"agree": 3, "disagree": 0}, "on_each_pair's_order": {"agree": 3, "disagree": 0}, "mean_difference": -0.05, "mean_absolute_difference_as_percent_of_the_mean_size": 0.5, "mean_absolute_difference_in_changes_between_members_as_percent_of_their_mean_size": 7.1}, "r²SCAN-D4 against ωB97M-V": {"on_each_member's_sign": {"agree": 3, "disagree": 0}, "on_each_pair's_order": {"agree": 3, "disagree": 0}, "mean_difference": 0.167, "mean_absolute_difference_as_percent_of_the_mean_size": 1.2, "mean_absolute_difference_in_changes_between_members_as_percent_of_their_mean_size": 19.0}, "B2GP-PLYP-D3(BJ) against ωB97M-V": {"on_each_member's_sign": {"agree": 3, "disagree": 0}, "on_each_pair's_order": {"agree": 3, "disagree": 0}, "mean_difference": 0.08, "mean_absolute_difference_as_percent_of_the_mean_size": 0.6, "mean_absolute_difference_in_changes_between_members_as_percent_of_their_mean_size": 2.4}, "CCSD(T) against ωB97M-V": {"on_each_member's_sign": {"agree": 3, "disagree": 0}, "on_each_pair's_order": {"agree": 3, "disagree": 0}, "mean_difference": 0.233, "mean_absolute_difference_as_percent_of_the_mean_size": 1.7, "mean_absolute_difference_in_changes_between_members_as_percent_of_their_mean_size": 8.9}}}, {"quantity": "the threshold at 0 K of dissociative attachment, with the electron on what remains, in eV", "methods_and_checks": ["A threshold is the least energy that an electron has to bring for the parts at rest, with no barrier or resonance calculated, and a negative one means that the step gives out energy. Single points in PySCF, in a triple-zeta basis with diffuse functions (quadruple zeta for CCSD(T)), on ωB97X-D3(BJ) structures, with a shared spin–orbit shift and, unless the value is vertical, zero-point energy. A member may never have been made. Each ion has the lowest form that any start reached. Other isomers weren't searched for, and may lie lower. Thresholds of attachment aren't checked against measurements."], "members": [{"member": "e⁻ + TiMeF → TiMe⁻ + F", "ωB97M-V": 5.65, "PBE0-D3(BJ)": 5.64, "r²SCAN-D4": 5.86, "B2GP-PLYP-D3(BJ)": 5.72, "CCSD(T)": 5.66}, {"member": "e⁻ + TiMeF2 → TiMeF⁻ + F", "note": "In the reference determinant of CCSD(T), TiMeF⁻ is a mixture of spins (⟨S²⟩ is 1.22, against 0.75 for a pure doublet), which makes CCSD(T) and B2GP-PLYP-D3(BJ) less sure.", "ωB97M-V": 5.68, "PBE0-D3(BJ)": 5.68, "r²SCAN-D4": 5.91, "B2GP-PLYP-D3(BJ)": 5.87, "CCSD(T)": 5.79}, {"member": "e⁻ + TiMeF3 → TiMeF2⁻ + F", "note": "The singlet of TiMeF2⁻ lies too close to its triplet to be sure of its spin.", "ωB97M-V": 5.05, "PBE0-D3(BJ)": 5.04, "r²SCAN-D4": 5.56, "B2GP-PLYP-D3(BJ)": 5.22, "CCSD(T)": 5.31}], "agreement": {"margin": 0.05, "all methods": {"on_each_member's_sign": {"agree": 3, "disagree": 0}, "on_each_pair's_order": {"agree": 2, "disagree": 0, "too_close_to_tell": 1}}, "PBE0-D3(BJ) against ωB97M-V": {"on_each_member's_sign": {"agree": 3, "disagree": 0}, "on_each_pair's_order": {"agree": 2, "disagree": 0, "too_close_to_tell": 1}, "mean_difference": -0.00667, "mean_absolute_difference_as_percent_of_the_mean_size": 0.1, "mean_absolute_difference_in_changes_between_members_as_percent_of_their_mean_size": 1.6}, "r²SCAN-D4 against ωB97M-V": {"on_each_member's_sign": {"agree": 3, "disagree": 0}, "on_each_pair's_order": {"agree": 2, "disagree": 0, "too_close_to_tell": 1}, "mean_difference": 0.317, "mean_absolute_difference_as_percent_of_the_mean_size": 5.8, "mean_absolute_difference_in_changes_between_members_as_percent_of_their_mean_size": 47.6}, "B2GP-PLYP-D3(BJ) against ωB97M-V": {"on_each_member's_sign": {"agree": 3, "disagree": 0}, "on_each_pair's_order": {"agree": 2, "disagree": 0, "too_close_to_tell": 1}, "mean_difference": 0.143, "mean_absolute_difference_as_percent_of_the_mean_size": 2.6, "mean_absolute_difference_in_changes_between_members_as_percent_of_their_mean_size": 19.0}, "CCSD(T) against ωB97M-V": {"on_each_member's_sign": {"agree": 3, "disagree": 0}, "on_each_pair's_order": {"agree": 2, "disagree": 0, "too_close_to_tell": 1}, "mean_difference": 0.127, "mean_absolute_difference_as_percent_of_the_mean_size": 2.3, "mean_absolute_difference_in_changes_between_members_as_percent_of_their_mean_size": 39.7}}}]}